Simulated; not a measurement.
{"formula": "Zr2TaC2", "space_group": "C2/c", "property": "surface energy and work function", "of": {"face": "(1 0 -1)", "termination": "Zr2TaC2, with Zr2TaC2 at 2.26 Å beneath it as cut"}, "method": {"name": "r²SCAN on a slab", "program": "dft", "known_error": "In our r²SCAN tests, work functions were 0.2 eV too low on average and up to 0.7 (37 faces of 16 crystals), and five elements' mean surface energies within 21% of measurement; compounds' are untested."}, "notes": ["The surface stress is rough: in our test on one face of a metal, it went from 0.8 to 1.9 N/m with the mesh and the thickness.", "The cut breaks 18.3 Zr–Ta (3.11 to 3.40 Å), 15.3 Zr–Zr (3.18 to 3.31 Å), 6.1 Ta–C (2.21 Å), 6.1 Zr–C (2.31 Å) and 3.1 Ta–Ta (3.03 Å) bonds per nm², for the two new faces together.", "The slab is bare and stoichiometric. A learned potential (PET-OMat) chose its cut and starting positions, from which r²SCAN relaxed it. A reconstruction may have been missed, and no other thickness was tried.", "The values leave out spin–orbit coupling."], "values": {"surface_energy_J_per_m2": 1.99, "work_function_eV": 3.51, "tensile_surface_stress_averaged_over_directions_N_per_m": 2.5, "outer_atoms_move_out_from_slab_middle_A": {"C": 0.04, "Zr": {"least": -0.22, "greatest": -0.05}, "Ta": -0.14}}, "structure": {"cell": {"a": 5.589, "b": 9.951, "c": 5.581, "beta": 107.77}, "sites": [["Zr", "4e", 0, 0.0766, 0.25], ["Zr", "4e", 0, 0.7542, 0.25], ["Ta", "4e", 0, 0.4403, 0.25], ["C", "8f", 0.2377, 0.4188, 0.0005]], "relaxed_in": "r²SCAN", "starting_structure": "a calculated one from the Alexandria database", "slab": {"atoms": 50, "thickness_A": 11.3, "surface_cell": {"a": 6.58, "b": 9.95, "gamma": 90.0}}}, "ground_state": {"method": "r²SCAN", "program": "dft", "energy_above_hull_meV_per_atom": 48, "magnetic_order": "none"}, "run_times": {"this_property": ["The learned potential PET-OMat, first guess at the structure, which DFT may not use (10 atoms): 8 s on 4 vCPUs (AMD EPYC).", "The learned potential PET-OMat, screening and relaxations of candidate slabs, 3 runs (at most 112 atoms): from 43 s (1 face) to 3.0 min (17 faces) on 16 vCPUs, summing to 5.0 min.", "r²SCAN relaxation in a fixed cell, 4 runs (cell with vacuum): from 42 s (30 atoms, 49 k-points, 5 steps) to 78 s (60 atoms, 24 k-points, 5 steps) on 16 vCPUs (AMD EPYC), summing to 4.2 min.", "r²SCAN single point, 4 runs: from 46 s (30 atoms, 100 k-points, cell with vacuum) to 1.7 min (60 atoms, 54 k-points, cell with vacuum) on 16 vCPUs, summing to 4.9 min.", "r²SCAN single point, 3 runs (10 atoms): from 53 s (1,400 k-points) to 3.1 min (1,344 k-points) on 4 vCPUs, summing to 6.3 min.", "r²SCAN single point (50 atoms, 48 k-points, cell with vacuum): 5 s on one H100 GPU.", "Together these used 4.2 vCPU-hours and 5 s of an H100.", "These runs were for 4 cuts of its faces together."]}}